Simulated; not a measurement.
{"formula": "Zr10CoSb5", "space_group": "I422", "property": "relaxed structure and formation energy", "method": {"name": "r²SCAN", "program": "dft", "known_error": "On magnetic metals in our tests, it missed measured formation enthalpies by 0.08 eV per atom and volumes by 2% on average. Its competing phases and elements may have used any of our builds. Put on one zero, their energies agreed within 0.13 meV per atom in nine of ten, but about one magnetic run in fifty ended in another state."}, "notes": ["A learned potential took the relaxation's first steps, and DFT finished it. No distortion of lower symmetry was looked for, except any that an order of spins or orbitals brings, so the crystal may be unstable against one.", "The values with spin–orbit coupling rest on a further run, with no atom moved and the spins started along c. All the others leave it out.", "The hull is built from a list of measured and predicted phases of these elements, in the same method. Most of those were relaxed by a learned potential and then loosely by DFT, which in a few left the potential's cell as it was.", "In our tests the cohesive energies of 22 transition metals missed by 0.4 eV per atom on average, and a compound carries its elements' errors in proportion.", "The states at the Fermi level are averaged over about 0.1 eV.", "A label such as Zr1 counts that element's sites, in the structure's order.", "The formation energy is relative to ω-Zr (lower in r²SCAN than its usual form), ferromagnetic fcc Co (lower in r²SCAN than its usual form) and rhombohedral Sb.", "Our list of phases has no other structure of this formula, so none was compared.", "r²SCAN puts the magnetic metals Cr, Fe and Co too low in energy beside many of their compounds, so one that has been made can seem unstable, most of all where that element is among its competing phases. In our tests, the formation energies of CoSb, Co₂P, Zr₂Co, HfCo₂, FeGe, FeSi and Cr₃Si lay about 0.1 to 0.2 eV per atom above measured ones, but those of Pt's alloys with Cr or Fe (CrPt₃, FePt, FePt₃ and Fe₃Pt) lay about as far below.", "r²SCAN can give a metal moments that are too large, or that the real one lacks, and can choose the wrong order."], "structure": {"cell": {"a": 11.146, "c": 5.564}, "sites": [["Zr", "4c", 0, 0.5, 0], ["Zr", "16k", 0.0762, 0.2146, 0.7578], ["Co", "2a", 0, 0, 0], ["Sb", "2b", 0, 0, 0.5], ["Sb", "8j", 0.3368, 0.8368, 0.25]], "relaxed_in": "r²SCAN", "before_relaxation": {"source": "a guess, made by putting other elements into a structure that a learned potential had relaxed, and scaling its cell", "space_group": "I422", "cell": {"a": 11.17, "c": 5.56}, "sites": [["Zr", "4c", 0, 0.5, 0], ["Zr", "16k", 0.0757, 0.2156, 0.7611], ["Co", "2a", 0, 0, 0], ["Sb", "2b", 0, 0, 0.5], ["Sb", "8j", 0.3367, 0.8367, 0.25]]}}, "values": {"formation_energy_eV_per_atom": -0.722, "energy_above_hull_meV_per_atom": 0, "cohesive_energy_eV_per_atom": 5.37, "band_gap_eV": 0.0, "states_at_fermi_level_per_eV_per_atom": 0.51, "unenhanced_sommerfeld_coefficient_mJ_per_K2_per_mol_of_atoms": 1.21, "density_g_per_cm3": 7.59, "volume_Å3_per_atom": 21.6, "magnetic_order": "ferromagnetic", "kind_of_order_is_decided_in_this_method": true, "net_moment_μB_per_formula_unit": 1.55, "formation_energy_with_spin_orbit_eV_per_atom": -0.721, "band_gap_with_spin_orbit_eV": 0.0, "states_at_fermi_level_with_spin_orbit_per_eV_per_atom": 0.51, "dimensions_of_bonding": 3, "is_polar": false, "nearest_neighbours_Å": {"Co–Sb": 2.78, "Zr–Zr": 2.78, "Zr–Co": 2.87, "Zr–Sb": 2.92}, "neighbours": {"Zr1": "10 Zr (2 at 2.78, 4 at 3.56 and 4 at 3.59 Å) and 4 Sb at 2.92 Å", "Zr2": "1 Co at 2.87 Å, 5 Sb at 2.92 to 3.28 Å and 9 Zr at 3.19 to 3.60 Å", "Co": "2 Sb at 2.78 Å and 8 Zr at 2.87 Å", "Sb1": "2 Co at 2.78 Å and 8 Zr at 2.92 Å", "Sb2": "10 Zr at 2.92 to 3.28 Å"}, "shortest_distances_of_other_pairs_Å": {"Sb–Sb": 3.9}, "lowest_mixture_of_other_formulas": [{"formula": "Zr2Sb", "space_group": "I4/mmm", "share_of_atoms": 0.688, "formation_energy_eV_per_atom": -0.745, "structure_is_from": "the Materials Project"}, {"formula": "Zr6CoSb2", "space_group": "P-62m", "share_of_atoms": 0.188, "formation_energy_eV_per_atom": -0.609, "structure_is_from": "the Materials Project"}, {"formula": "ZrCoSb", "space_group": "F-43m", "share_of_atoms": 0.125, "formation_energy_eV_per_atom": -0.765, "structure_is_from": "OQMD"}], "energy_above_that_mixture_meV_per_atom": 0}, "run_times": {"relaxation_and_ground_state": ["The learned potential PET-OMat, first guess at the structure, which DFT may not use (16 atoms): 8 s on 4 vCPUs (AMD EPYC).", "r²SCAN single point, 2 runs (16 atoms): 20 s (24 k-points, spin-polarised) and 66 s (160 k-points, light settings) on 4 vCPUs (Intel Xeon).", "r²SCAN single point, 9 runs (spin-polarised): from 13 s (16 atoms, 192 k-points, light settings) to 11 min (32 atoms, 384 k-points) on 16 vCPUs, summing to 20 min.", "r²SCAN single point (64 atoms, 192 k-points, spin-polarised): 16 min on 32 vCPUs (Intel Xeon).", "r²SCAN relaxation, 2 runs (spin-polarised): 82 s (32 atoms, 60 k-points, 4 steps) and 91 s (16 atoms, 160 k-points, 5 steps) on 16 vCPUs.", "r²SCAN single point with band energies (16 atoms, 768 k-points, bands at 82 k-points, spin-polarised): 2.1 min on 16 vCPUs (Intel Xeon).", "r²SCAN single point with density of states (16 atoms, 81 k-points, 648-point k-mesh for the density of states, spin-polarised): 25 s on 16 vCPUs (AMD EPYC).", "r²SCAN+SOC single point with density of states (16 atoms, 81 k-points, 648-point k-mesh for the density of states): 3.4 min on 16 vCPUs (Intel Xeon).", "Together these used 16 vCPU-hours."]}}